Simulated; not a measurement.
{"formula": "CaCr(CO3)2", "space_group": "P-1", "property": "magnetic ordering temperature, exchange couplings and magnons", "method": {"name": "r²SCAN+U (U = 1 eV on Cr) fit to collinear orders' energies, with a classical Monte Carlo", "program": "The DFT code and UppASD 6.0.2", "known_error": "On oxides and fluorides with a U it was mostly too low, and came within a quarter of the measured ordering temperature for 7 of 9 in our first test but only 1 of 11 in a second, where it gave 0.1 to 2 times the measured one, and it was far too high for a ferromagnetic iodide."}, "notes": ["The couplings are from the energies of collinear orders, with the relaxed crystal held. 20 runs were made, in cells of up to 40 atoms. The k-meshes have 24 to 48 points.", "The magnons are from linear spin-wave theory without anisotropy.", "The Curie–Weiss temperature is much rougher than an ordering temperature, and can have the wrong sign where couplings compete.", "A coupling's neighbours are the number of such pairs that an atom of its first site has, on average.", "With the same couplings, quantum spins S would have mean-field and Curie–Weiss temperatures (S + 1)/S times as large as these classical ones.", "With a U the couplings and magnons may still be too strong. Classical spins order too low, which can hide that in the temperature.", "The remaining notes are on the crystal's structure and ground state.", "In our tests on oxides, the gap in r²SCAN with a U missed measured ones by 0.5 eV on average, and was about as often too wide as too narrow.", "r²SCAN+U can choose the wrong magnetic order, or give one to a crystal that really has none."], "values": {"neel_temperature_K": 2.4, "mean_field_temperature_K": 5.6, "curie_weiss_temperature_K": -1.4, "model_keeps_the_order": true, "magnon_bandwidth_meV": 0.98, "fastest_magnon_speed_km_per_s": 0.41, "slowest_magnon_speed_km_per_s": 0.07, "mean_spins_with_what_they_induce_μB": {"Cr": 4.0}, "chief_couplings": [{"pair": "Cr–Cr", "distance_Å": 4.72, "neighbours": 2, "spins": "parallel", "J_meV": 0.25}, {"pair": "Cr–Cr", "distance_Å": 4.95, "neighbours": 2, "spins": "opposed", "J_meV": 0.16}, {"pair": "Cr–Cr", "distance_Å": 5.01, "neighbours": 2, "spins": "opposed", "J_meV": -0.59}, {"pair": "Cr–Cr", "distance_Å": 5.95, "neighbours": 2, "spins": "parallel", "J_meV": 0.01}, {"pair": "Cr–Cr", "distance_Å": 6.17, "neighbours": 2, "spins": "parallel", "J_meV": 0.01}, {"pair": "Cr–Cr", "distance_Å": 6.26, "neighbours": 2, "spins": "opposed", "J_meV": -0.01}]}, "structure": {"cell": {"a": 4.719, "b": 4.952, "c": 5.954, "alpha": 91.68, "beta": 110.49, "gamma": 117.64}, "sites": [["Ca", "1a", 0, 0, 0], ["Cr", "1g", 0, 0.5, 0.5], ["C", "2i", 0.5014, 0.7264, 0.2636], ["O", "2i", 0.2381, 0.4813, 0.2745], ["O", "2i", 0.234, 0.2949, 0.7341], ["O", "2i", 0.4998, 0.0205, 0.757]], "relaxed_in": "r²SCAN+U (U = 1 eV on Cr)", "starting_structure": "a calculated one from the Alexandria database"}, "ground_state": {"method": "r²SCAN+U", "program": "dft", "energy_above_hull_meV_per_atom": 74, "magnetic_order": "antiferromagnetic"}, "notes_on_the_results": {"notes": ["They are fitted to E = −Σ J e·e over pairs of unit vectors, so a positive J favours parallel spins. There are 7 couplings, out to 7.6 Å, which take in those of longer bonds. Of the couplings, 1 is too small to tell from none, and taken as none. The fit misses the energies by 0.00 meV per spin, where those energies span 1.7 meV per spin.", "All of one atom's couplings add up to: Cr +1.44 meV. In such a sum each counts as positive where it favours this order. In the model, parallel spins lie 0.90 meV per spin above this order, with the structure held.", "In the model this order is stable against every small turn, so no spiral, canting or other order lies lower."]}, "run_times": {"this_property": ["r²SCAN+U single point, 20 runs (spin-polarised): from 5 s (20 atoms, 40 k-points) to 20 s (40 atoms, 24 k-points) on 16 vCPUs (AMD EPYC), summing to 3.9 min.", "UppASD, classical Heisenberg Monte Carlo temperature scan with the model's ground state and spin waves (2 spins and 12 couplings per cell, supercells of some thousands of spins): 39 s on 16 vCPUs (AMD EPYC).", "Together these used 73 vCPU-minutes."]}}